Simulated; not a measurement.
{"formula": "Mg14NiCoO16", "space_group": "P4/mmm", "property": "orbital make-up of the electronic states", "method": {"name": "r²SCAN+U (U = 2.4 eV on Ni and 2.3 eV on Co), with Löwdin's projections of the states", "program": "our DFT code", "known_error": "In our tests on eleven compounds of Cr to Ni, VASP's U, which acts on other orbitals than our DFT code's, gave the d states 1 to 9 points more of the valence edge, in one made the lowest empty state another band's, and moved the d states' centre up by up to 0.4 eV and the anion's p down by up to 0.6 in the five where those were compared, while another choice of orbitals often changes a share by 10 to 60% of itself."}, "notes": ["Our DFT code projects the states on free atoms' orbitals, made orthogonal by Löwdin's method, and our own script averages over energy, so counts and shares are approximate.", "A shell's centre is the mean energy of the middle 80% of its filled states, over all its element's atoms, and its marks are the means around their 10% and 90% points. Its count includes its share of the bonds, so a formally empty shell has one too.", "What a shell has below the lowest energy that is counted, as in the 2s bands of N, O and F, is left out, so its count can be short.", "Energies are from the valence-band top, and states are counted down to −12 eV. A shell may have gaps between its marks, so its centre is a mean and needn't be a level. Weight in a distant band can pull a mark far out, and the centre too.", "The U lowers the filled states of the shell that it acts on and raises the empty ones, so these figures depend on its size.", "The shares of the highest filled and the lowest empty state are means over any states that are degenerate with them. Those within 0.3 eV can differ, since a flatter band nearby can outweigh that state.", "The rest of the states lies in shells that aren't named, such as most elements' outer s, or in no orbital, as between the atoms. Most metals' empty p shells aren't projected on, so their neighbours' counts and shares take in part of that weight.", "The remaining notes are on the crystal's structure and ground state.", "In our tests on oxides, the gap in r²SCAN with a U missed measured ones by 0.5 eV on average, and was about as often too wide as too narrow.", "r²SCAN+U can choose the wrong magnetic order, or give one to a crystal that really has none."], "caution": "The crystal's structure or ground state is in some doubt; see the notes after the results.", "values": {"filled_shells": {"Ni 3d": {"electrons_per_atom": 8.2, "centre_eV": -2.82, "lower_mark_eV": -5.3, "upper_mark_eV": -1.0}, "Co 3d": {"electrons_per_atom": 7.2, "centre_eV": -2.37, "lower_mark_eV": -5.1, "upper_mark_eV": -0.1}, "O 2p": {"electrons_per_atom": 5.5, "centre_eV": -2.74, "lower_mark_eV": -4.8, "upper_mark_eV": -1.2}}, "shares_within_0.3_eV_of_the_valence_band_top_percent": {"Co 3d": 55, "O 2p": 42, "the rest": 2}, "shares_within_0.3_eV_of_the_conduction_band_bottom_percent": {"Co 3d": 93, "O 2p": 5, "the rest": 2}, "shares_of_the_highest_filled_state_percent": {"Co 3d": 66, "O 2p": 32, "the rest": 2}, "shares_of_the_lowest_empty_state_percent": {"Co 3d": 93, "O 2p": 4, "the rest": 2}}, "structure": {"cell": {"a": 8.412, "c": 4.207}, "sites": [["Mg", "2e", 0, 0.5, 0.5], ["Mg", "4k", 0.2495, 0.2495, 0.5], ["Mg", "4l", 0.2489, 0, 0], ["Mg", "4n", 0.2499, 0.5, 0], ["Ni", "1b", 0, 0, 0.5], ["Co", "1d", 0.5, 0.5, 0.5], ["O", "1a", 0, 0, 0], ["O", "1c", 0.5, 0.5, 0], ["O", "2f", 0, 0.5, 0], ["O", "4j", 0.25, 0.25, 0], ["O", "4m", 0.2506, 0, 0.5], ["O", "4o", 0.2468, 0.5, 0.5]], "relaxed_in": "r²SCAN+U (U = 2.4 eV on Ni and 2.3 eV on Co)", "starting_structure": "a calculated one from the Materials Project"}, "ground_state": {"method": "r²SCAN+U", "program": "our DFT code", "energy_above_hull_meV_per_atom": 1, "magnetic_order": "antiferromagnetic"}, "notes_on_the_results": {"notes": ["The remaining notes are on the crystal's structure and ground state.", "The electrons with a U may settle in several states, and this is the lowest that a search found in this cell."]}, "run_times": {"this_property": ["Our DFT code, r²SCAN+U single point with density of states (64 atoms, 3×3×3 k-mesh, 7×7×7 k-mesh for the density of states, spin-polarised): 3.5 min on 16 vCPUs (AMD EPYC)."]}}